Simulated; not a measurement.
{"formula": "La6Zn2Ga", "space_group": "Fmmm", "property": "plasma frequency and Fermi velocity", "method": {"name": "r²SCAN", "program": "The DFT code and BoltzTraP2 26.3.1", "known_error": "In our tests on 28 metals, its plasma frequencies missed the measured ones by 13% in the median and were mostly too high, most of all in the magnets Fe and FeSn, at 1.7 and 2.6 times the measured."}, "notes": ["BoltzTraP2 interpolated the bands from 2494 irreducible k-points. The sums over the Fermi surface are at 300 K, without spin–orbit coupling. The plasma frequency is Drude's, unscreened. All electrons are taken to have one mean free path λ, which isn't calculated. Correlations that make electrons heavier are left out.", "These are the figures of the magnetic order that is given, and can change much with that order.", "The remaining notes are on the crystal's structure and ground state.", "r²SCAN can give a metal moments that are too large, or that the real one lacks, and can choose the wrong order."], "structure": {"cell": {"a": 5.452, "b": 12.256, "c": 16.422}, "sites": [["La", "8h", 0, 0.3577, 0], ["La", "16m", 0, 0.1406, 0.1671], ["Zn", "8i", 0, 0, 0.3326], ["Ga", "4a", 0, 0, 0]], "relaxed_in": "r²SCAN", "starting_structure": "a calculated one from the Alexandria database"}, "values": {"plasma_frequency_eV": 3.51, "rms_fermi_velocity_1e5_m_per_s": 4.54, "resistivity_times_mean_free_path_1e-16_ohm_m2": 19.2, "lowest_plasma_frequency_eV": 3.19, "highest_plasma_frequency_eV": 3.78, "resistivity_times_mean_free_path_along_best_axis_1e-16_ohm_m2": 16.9, "resistivity_times_mean_free_path_along_worst_axis_1e-16_ohm_m2": 22.9, "spin_polarisation_of_current_percent": 0}, "ground_state": {"method": "r²SCAN", "program": "dft", "energy_above_hull_meV_per_atom": 20, "magnetic_order": "ferromagnetic"}, "notes_on_the_results": {"notes": ["The plasma frequency is 3.78 eV along c, 3.55 along a and 3.19 along b, with a root mean square of 3.51.", "The resistivity times λ is 16.9 × 10⁻¹⁶ Ω m² along c, 18.6 along a and 22.9 along b, with a harmonic mean of 19.2.", "The mean plasma frequency is 2.48 eV for the majority spin and 2.48 eV for the minority spin, which add in squares. In these sums the two spins have 0.41 and 0.29 states per eV and atom, with root-mean-square velocities of 4.20 and 4.98 × 10⁵ m/s. With one relaxation time, the current's spin polarisation is 0%."]}, "run_times": {"this_property": ["r²SCAN single point with band energies, 11 runs (9 atoms, 324 k-points, spin-polarised): from 30 s (bands at 70 k-points) to 1.8 min (bands at 957 k-points) on 16 vCPUs (AMD EPYC), summing to 12 min.", "BoltzTraP2, band interpolation and Boltzmann transport, 5 runs (9 atoms, 16 bands): from 8 s (70 irreducible k-points) to 62 s (2,494 irreducible k-points) on 4 vCPUs (AMD EPYC), summing to 1.7 min.", "Together these used 3.2 vCPU-hours."]}}